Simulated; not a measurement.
{"material": "amorphous SiO₂/largely crystalline HfO₂ with an oxide layer of 50% Dy and 50% Mg", "family": "dipole layers between amorphous silica and largely crystalline hafnia", "design": {"dopant": "Mg", "codopant": "Dy", "share": 50}, "added_cations_1e14_per_cm2": {"Dy": 3.63, "Mg": 3.63}, "method": "Learned potentials made this structure. NEP89 quenched the two films, and PET-MAD relaxed them, and then, with every mass set to 25 u, melted the middle of the stack at 5000 K, held it at 3200 K for 4.5 ps, cooled it to 1400 K in 9 ps and then to 100 K, and relaxed it. r²SCAN in our DFT code at 500 eV (PAW, Γ point, dipole correction) then relaxed it for up to 12 steps, towards 0.12 eV/Å. Atoms tagged 0 stayed where the potentials put them, and those tagged 2 moved as one body. The undoped stacks' and crystalline oxides' values were calculated beforehand in our DFT code, with the same PAW files. A threshold shift is the vacuum step of a blank, which is the same stack with a layer of HfO₂, less this stack's. The learned potential is poor for open 4f shells, so it melted Y in place of Dy, and only the DFT relaxation tells the two apart. There Dy is trivalent, with its 4f electrons held in the core, so their levels are left out of the gap.", "check_against_measurements": "This method missed its check: for six elements, differences between mean shifts were 0.32 V off, where 0.25 was allowed and predicting no change gives 0.44. That supports a large change's direction, and not its size. The other quantities are unchecked. Measured with Dy alone, in other stacks: about −0.25 V from a 1 nm cap, of which an unknown share reached the interface (Van Elshocht et al., Journal of Vacuum Science and Technology B 27, 209, 2009).", "limits": "There is no silicon channel, gate metal or fixed charge, and the layer was put at the interface by hand. The potentials have no explicit long-range electrostatics. PET-MAD's energies favour large dipoles more than r²SCAN's do, so it probably exaggerates differences between layers. The slab's free faces can set its gap. The melt's height is fixed by an assumed volume for each oxide, which the added thickness mostly repeats.", "note": "This is one small glass. Its step scatters from glass to glass by 0.6 to 1.2 V, depending on the layer, so only the mean of many is a prediction. A state's shares are as our DFT code divides it among the atoms, and another division would give other shares.", "caution": "Some of these results are doubtful; see the notes after them.", "zero_of_the_shifts": "The blank only adds HfO₂ to HfO₂, which should shift nothing, yet its vacuum step lies 0.26 ± 0.05 V from that of the stack with no layer, for an unknown cause. So the zero of these shifts is unsure by about that much, and those from the blank were mostly more negative than the measured ones.", "threshold_shift_of_all_cells_V": {"mean": -0.388, "standard_error": 0.078, "cells": 128, "mean_from_the_stack_with_no_layer": -0.124}, "r2SCAN": {"vacuum_step_hafnia_less_silica_eV": -0.925, "slab_gap_eV": 4.164, "highest_filled_state_shares": {"Si": 0.0, "O": 0.94, "Hf": 0.05, "Mg": 0.01, "Dy": 0.0}, "lowest_empty_state_shares": {"Si": 0.0, "O": 0.39, "Hf": 0.61, "Mg": 0.0, "Dy": 0.0}, "threshold_shift_V": 0.304, "largest_force_left_eV_per_angstrom": 0.115, "dopants": {"Dy": {"effective_coordination_number": 4.77, "oxygen_bond_angstrom": 2.225, "share_of_its_oxygens_on_Si": 0.67, "share_of_its_oxygens_on_Hf": 0.5}, "Mg": {"effective_coordination_number": 4.81, "oxygen_bond_angstrom": 2.082, "share_of_its_oxygens_on_Si": 0.41, "share_of_its_oxygens_on_Hf": 0.76}}, "Si_O_Si_bridges": 39, "oxygens_on_one_Si": 18, "O_O_bonds": 0}, "structure_from_the_learned_potentials": {"cell_angstrom": [10.5, 10.5, 29.0], "elements": "Si O O Si Si O O O O Si O O O Si O Si O Si O O O O Si O Si Si Si Si O O Si O O O Si Si Si Si O O O O Si O O O Si O O O O O O O O Si O O O O O O O O O Si O Si O Si O Si O O O Hf O O Hf O Hf Hf Hf O O Hf Hf O Hf O O O Hf O Hf O O O O O Hf Hf O O Hf O Hf O O O O O O Hf Hf O O Hf O O O O O Hf O Hf O O O Hf O Hf O O O Hf Hf O O Hf O O O O O O O Mg O Dy O O Mg Mg Dy Dy O O O O Dy Mg", "tags": "011110101110101011011100011100110011010010000101001111111101111000100001212211212121211222211211112122212211112111122122121122222212211212112121111111111111111111", "positions_angstrom": [[6.169, 8.598, 8.564], [1.983, 7.561, 11.246], [9.965, 3.112, 10.079], [0.521, 8.248, 11.334], [1.277, 10.126, 13.26], [3.147, 6.063, 6.805], [3.643, 5.522, 10.582], [7.966, 6.501, 6.061], [5.613, 7.999, 9.981], [6.725, 1.023, 13.822], [8.764, 6.284, 14.155], [3.481, 0.656, 8.224], [1.287, 2.823, 12.216], [1.668, 5.991, 7.495], [6.083, 7.777, 12.599], [1.436, 3.488, 6.196], [0.797, 5.82, 14.211], [5.324, 6.933, 13.8], [7.749, 8.847, 8.755], [9.65, 9.116, 15.697], [5.249, 1.189, 10.234], [9.719, 4.561, 12.355], [9.06, 3.06, 6.541], [9.16, 4.525, 7.186], [2.323, 1.757, 8.412], [7.648, 5.941, 15.285], [4.64, 5.094, 11.779], [2.197, 6.163, 10.454], [2.502, 4.258, 5.183], [5.231, 5.897, 5.405], [8.796, 7.855, 9.465], [0.492, 8.46, 17.958], [0.892, 1.212, 8.934], [1.892, 6.64, 8.975], [6.446, 7.182, 11.135], [0.684, 4.826, 15.561], [6.396, 6.218, 6.549], [9.982, 5.944, 13.187], [6.425, 4.864, 7.486], [9.197, 1.808, 7.575], [7.321, 7.21, 16.212], [5.918, 7.503, 7.404], [6.14, 3.351, 6.909], [2.119, 2.193, 6.86], [5.834, 2.175, 7.978], [2.844, 2.72, 9.576], [3.899, 4.96, 5.832], [4.19, 6.031, 13.044], [10.445, 3.09, 5.601], [4.702, 3.563, 6.16], [10.205, 7.308, 12.363], [2.51, 0.674, 13.19], [1.097, 5.076, 10.827], [6.309, 5.777, 14.374], [6.101, 5.581, 11.201], [0.303, 3.779, 11.35], [4.698, 3.529, 12.045], [8.687, 0.986, 9.878], [7.493, 2.953, 6.026], [1.902, 8.853, 13.995], [8.011, 7.238, 10.75], [10.195, 8.449, 9.97], [3.561, 5.657, 19.021], [9.209, 6.753, 8.393], [0.376, 6.528, 6.574], [5.028, 0.92, 8.643], [0.663, 9.774, 11.83], [9.854, 1.72, 9.057], [5.696, 10.062, 8.143], [9.309, 6.097, 6.944], [1.32, 4.409, 7.556], [9.286, 0.017, 15.004], [7.34, 10.192, 22.0], [5.357, 4.301, 16.422], [2.086, 2.456, 23.765], [5.59, 3.828, 22.29], [8.841, 6.644, 19.107], [0.067, 3.408, 15.083], [3.842, 6.412, 23.393], [0.758, 0.566, 18.75], [2.09, 3.826, 22.292], [7.239, 2.472, 19.673], [9.089, 9.078, 22.292], [5.533, 8.804, 20.2], [5.593, 5.266, 23.816], [5.422, 4.814, 18.298], [0.124, 7.518, 19.707], [7.339, 7.666, 21.808], [0.342, 6.413, 23.393], [0.337, 7.665, 21.808], [9.09, 7.708, 23.766], [7.364, 4.207, 18.509], [2.217, 9.766, 18.253], [5.592, 0.016, 23.815], [5.072, 2.364, 16.339], [3.65, 0.474, 18.862], [0.761, 5.706, 19.167], [9.144, 3.677, 20.16], [2.087, 7.706, 23.768], [0.128, 0.496, 14.101], [2.089, 9.077, 22.294], [7.342, 6.413, 23.392], [3.835, 7.665, 21.809], [8.183, 4.672, 16.151], [0.34, 1.164, 23.39], [0.34, 10.191, 22.002], [0.098, 2.228, 19.67], [6.08, 1.87, 18.002], [2.238, 9.696, 16.286], [2.129, 4.663, 16.266], [0.336, 2.415, 21.806], [3.401, 1.682, 15.387], [5.754, 1.176, 20.328], [2.078, 4.425, 18.293], [9.235, 4.962, 18.192], [9.09, 0.016, 23.816], [3.834, 2.415, 21.807], [3.766, 10.217, 14.897], [0.342, 4.942, 22.003], [2.091, 0.015, 23.816], [0.2, 3.418, 18.043], [5.587, 2.458, 23.761], [3.881, 8.393, 17.913], [4.062, 7.518, 19.676], [2.093, 5.265, 23.817], [3.84, 1.164, 23.391], [9.087, 2.458, 23.762], [3.84, 4.941, 22.002], [5.588, 7.707, 23.764], [9.09, 3.829, 22.29], [3.794, 3.231, 18.056], [7.341, 1.164, 23.389], [3.839, 10.191, 22.002], [7.081, 9.272, 18.057], [2.062, 3.156, 20.033], [5.59, 9.079, 22.292], [4.079, 2.164, 19.776], [7.336, 2.417, 21.805], [5.823, 6.8, 18.527], [5.767, 8.285, 16.86], [9.091, 5.266, 23.816], [8.786, 1.273, 19.27], [7.341, 4.944, 22.0], [2.157, 8.515, 20.024], [7.922, 10.431, 14.149], [5.269, 0.356, 13.604], [10.404, 5.847, 16.589], [1.439, 2.222, 14.214], [5.136, 10.219, 16.365], [3.416, 1.968, 11.477], [6.692, 2.101, 15.084], [9.175, 8.95, 20.123], [8.587, 2.855, 15.588], [7.349, 7.9, 19.689], [9.212, 10.032, 17.996], [0.881, 7.906, 15.771], [4.786, 7.979, 14.933], [5.461, 3.765, 20.144], [7.283, 1.858, 12.57], [9.128, 1.068, 16.22], [7.18, 2.272, 10.615], [5.63, 10.44, 18.813]]}, "structure_after_r2SCAN": {"cell_angstrom": [10.5, 10.5, 29.0], "elements": "Si O O Si Si O O O O Si O O O Si O Si O Si O O O O Si O Si Si Si Si O O Si O O O Si Si Si Si O O O O Si O O O Si O O O O O O O O Si O O O O O O O O O Si O Si O Si O Si O O O Hf O O Hf O Hf Hf Hf O O Hf Hf O Hf O O O Hf O Hf O O O O O Hf Hf O O Hf O Hf O O O O O O Hf Hf O O Hf O O O O O Hf O Hf O O O Hf O Hf O O O Hf Hf O O Hf O O O O O O O Mg O Dy O O Mg Mg Dy Dy O O O O Dy Mg", "tags": "011110101110101011011100011100110011010010000101001111111101111000100001212211212121211222211211112122212211112111122122121122222212211212112121111111111111111111", "positions_angstrom": [[6.169, 8.598, 8.564], [1.972, 7.586, 11.25], [9.978, 3.103, 10.104], [0.503, 8.255, 11.381], [1.308, 10.139, 13.316], [3.147, 6.063, 6.805], [3.634, 5.552, 10.624], [7.966, 6.501, 6.061], [5.624, 8.009, 9.99], [6.762, 1.04, 13.885], [8.81, 6.273, 14.229], [3.481, 0.656, 8.224], [1.317, 2.84, 12.217], [1.668, 5.991, 7.495], [6.106, 7.783, 12.621], [1.436, 3.488, 6.196], [0.847, 5.839, 14.271], [5.365, 6.95, 13.846], [7.749, 8.847, 8.755], [9.69, 9.145, 15.776], [5.243, 1.199, 10.234], [9.768, 4.569, 12.407], [9.06, 3.06, 6.541], [9.16, 4.525, 7.186], [2.323, 1.757, 8.412], [7.679, 5.952, 15.353], [4.63, 5.119, 11.821], [2.19, 6.186, 10.463], [2.502, 4.258, 5.183], [5.231, 5.897, 5.405], [8.792, 7.851, 9.475], [0.539, 8.491, 18.035], [0.892, 1.212, 8.934], [1.892, 6.64, 8.975], [6.448, 7.185, 11.151], [0.738, 4.859, 15.635], [6.396, 6.218, 6.549], [10.024, 5.945, 13.256], [6.425, 4.864, 7.486], [9.197, 1.808, 7.575], [7.355, 7.224, 16.279], [5.918, 7.503, 7.404], [6.14, 3.351, 6.909], [2.119, 2.193, 6.86], [5.834, 2.175, 7.978], [2.858, 2.731, 9.559], [3.899, 4.96, 5.832], [4.217, 6.054, 13.098], [10.445, 3.09, 5.601], [4.702, 3.563, 6.16], [10.212, 7.303, 12.411], [2.537, 0.694, 13.218], [1.09, 5.09, 10.812], [6.351, 5.799, 14.422], [6.086, 5.59, 11.224], [0.316, 3.795, 11.366], [4.661, 3.55, 12.084], [8.685, 0.984, 9.875], [7.493, 2.953, 6.026], [1.925, 8.872, 14.062], [8.007, 7.21, 10.743], [10.177, 8.453, 10.014], [3.604, 5.689, 19.101], [9.209, 6.753, 8.393], [0.376, 6.528, 6.574], [5.028, 0.92, 8.643], [0.658, 9.776, 11.901], [9.854, 1.72, 9.057], [5.696, 10.062, 8.143], [9.309, 6.097, 6.944], [1.32, 4.409, 7.556], [9.338, 0.048, 15.083], [7.387, 10.212, 22.088], [5.423, 4.323, 16.508], [2.133, 2.477, 23.853], [5.637, 3.848, 22.378], [8.891, 6.678, 19.19], [0.126, 3.441, 15.15], [3.889, 6.432, 23.481], [0.803, 0.604, 18.826], [2.137, 3.847, 22.38], [7.29, 2.499, 19.756], [9.136, 9.098, 22.381], [5.583, 8.834, 20.284], [5.64, 5.286, 23.904], [5.474, 4.842, 18.378], [0.174, 7.553, 19.792], [7.385, 7.686, 21.896], [0.389, 6.433, 23.481], [0.384, 7.685, 21.896], [9.137, 7.728, 23.854], [7.414, 4.243, 18.602], [2.261, 9.796, 18.334], [5.638, 0.037, 23.904], [5.117, 2.389, 16.422], [3.682, 0.514, 18.948], [0.8, 5.745, 19.239], [9.192, 3.703, 20.253], [2.134, 7.727, 23.856], [0.176, 0.515, 14.176], [2.136, 9.097, 22.382], [7.388, 6.433, 23.48], [3.882, 7.685, 21.897], [8.222, 4.69, 16.226], [0.387, 1.184, 23.478], [0.387, 10.211, 22.09], [0.144, 2.261, 19.75], [6.134, 1.894, 18.079], [2.298, 9.695, 16.368], [2.177, 4.71, 16.358], [0.383, 2.435, 21.894], [3.451, 1.696, 15.449], [5.799, 1.209, 20.412], [2.127, 4.457, 18.384], [9.281, 4.997, 18.276], [9.137, 0.036, 23.904], [3.88, 2.435, 21.895], [3.808, 10.233, 14.966], [0.388, 4.962, 22.091], [2.138, 0.036, 23.905], [0.25, 3.446, 18.127], [5.634, 2.478, 23.85], [3.941, 8.438, 18.008], [4.109, 7.545, 19.761], [2.14, 5.285, 23.906], [3.887, 1.184, 23.479], [9.134, 2.478, 23.85], [3.887, 4.961, 22.091], [5.634, 7.728, 23.852], [9.137, 3.849, 22.378], [3.84, 3.256, 18.129], [7.388, 1.184, 23.477], [3.886, 10.211, 22.091], [7.131, 9.306, 18.126], [2.108, 3.196, 20.122], [5.636, 9.099, 22.38], [4.119, 2.197, 19.867], [7.382, 2.437, 21.894], [5.867, 6.827, 18.613], [5.818, 8.315, 16.936], [9.138, 5.287, 23.904], [8.836, 1.305, 19.346], [7.388, 4.964, 22.088], [2.21, 8.552, 20.108], [7.98, 10.469, 14.217], [5.317, 0.353, 13.681], [10.446, 5.876, 16.655], [1.487, 2.254, 14.258], [5.176, 10.244, 16.426], [3.41, 1.989, 11.484], [6.733, 2.128, 15.135], [9.224, 8.982, 20.202], [8.642, 2.883, 15.65], [7.403, 7.935, 19.768], [9.268, 10.065, 18.083], [0.915, 7.935, 15.855], [4.84, 7.992, 14.989], [5.507, 3.791, 20.226], [7.295, 1.847, 12.6], [9.18, 1.102, 16.294], [7.179, 2.241, 10.643], [5.67, 10.464, 18.906]]}, "notes_on_the_results": {"known_limit": "Where our DFT code holds a lanthanide's 4f shell in the core, it uses pslibrary's PAW files with an added f projector. That projector was set by agreement with VASP, so a repeat in VASP isn't wholly independent. "}, "run_times": ["melt and quench of 2 cells with the learned potential PET-MAD, 64 runs (162 atoms): 2,444 to 7,464 s each on 4 vCPUs (AMD EPYC, Intel Xeon).", "r²SCAN relaxation in our DFT code, 128 runs (162 atoms): 111 to 1,557 s each on 16 vCPUs (AMD EPYC, Intel Xeon).", "HSE06 single point in our DFT code, 4 runs (162 atoms): 434 to 1,188 s each on 16 vCPUs (AMD EPYC, Intel Xeon)."]}